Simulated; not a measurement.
{"formula": "Cs2Cu3MnF12", "space_group": "R-3m", "property": "electric field gradients and quadrupole couplings", "method": {"name": "r²SCAN+U (U = 3 eV on Cu and 1.7 eV on Mn)", "program": "dft", "known_error": "In our tests on 74 crystals, none a known magnet or with a U, 83 quadrupole couplings lay typically 10% from the measured ones, but small ones can be far off, and in four salts with nearly degenerate d orbitals Fe's Mössbauer splittings were mostly 1.6 to 3 times too large."}, "notes": ["The gradients are for atoms at rest. Vzz is the tensor's principal value of largest size. A coupling is the size of eQVzz/h, for the isotope's tabulated quadrupole moment Q (Stone, IAEA, INDC(NDS)-0833, 2021). A site's number counts its element's sites in the structure's order.", "The remaining notes are on the crystal's structure and ground state.", "In our tests on five chlorides and bromides, the gap in r²SCAN with a U was up to 1.5 eV too narrow. We have tested no fluoride, whose gap may be several eV too narrow.", "r²SCAN+U can choose the wrong magnetic order, or give one to a crystal that really has none.", "Where Cu is beyond divalent, the gap and the moments can be false: r²SCAN with a U gave both to LaCuO₃, whose films are paramagnetic metals (Wang et al., arXiv:2504.07369, 2025)."], "caution": "The crystal's structure or ground state is in some doubt; see the notes after the results.", "structure": {"cell": {"a": 7.042, "c": 19.518}, "sites": [["Cs", "6c", 0, 0, 0.3842], ["Cu", "9d", 0.5, 0, 0.5], ["Mn", "3a", 0, 0, 0], ["F", "18h", 0.1226, 0.8774, 0.9473], ["F", "18h", 0.1307, 0.8693, 0.1897]], "relaxed_in": "r²SCAN+U (U = 3 eV on Cu and 1.7 eV on Mn)", "starting_structure": "a guess, made by putting other elements into another crystal's structure, and relaxing or resizing it with learned potentials"}, "values": {"sites": {"Cs": {"Vzz_1e21_V_per_m2": -0.28, "asymmetry": 0.06, "isotope": "133Cs", "quadrupole_coupling_size_MHz": 0.024, "highest_NQR_line_MHz": 0.005}, "Cu": {"Vzz_1e21_V_per_m2": -21.9, "asymmetry": 0.05, "Vzz_axis": "at 88° to its shortest bond (to F)", "isotope": "63Cu", "quadrupole_coupling_size_MHz": 116, "highest_NQR_line_MHz": 58.2}, "Mn": {"Vzz_1e21_V_per_m2": 0.21, "asymmetry": 0.11, "isotope": "55Mn", "quadrupole_coupling_size_MHz": 1.66, "highest_NQR_line_MHz": 0.497}, "F1": {"Vzz_1e21_V_per_m2": 13.5, "asymmetry": 0.11}, "F2": {"Vzz_1e21_V_per_m2": 11.7, "asymmetry": 0.45}}}, "ground_state": {"method": "r²SCAN+U", "program": "dft", "energy_above_hull_meV_per_atom": 0, "magnetic_order": "antiferromagnetic"}, "notes_on_the_results": {"notes": ["Among the atoms of Cu, Vzz lies along 3 different directions.", "By Löwdin's projections, Cu's d orbitals hold 9.14 electrons, and dxy + dx²−y² − (dxz + dyz)/2 − dz² is −0.77, with z along the axis of Vzz. These counts move charge from anions to cations, so they compare only between sites with like neighbours, and to about 0.03 electron. A positive imbalance makes Vzz more positive, but uneven p orbitals, which aren't counted, often outweigh it.", "The gradients are those of the magnetic state, whose order, uneven filling of the orbitals or slight distortion can give a site a gradient or an asymmetry that the structure's symmetry forbids. Where it makes a site's atoms differ, the largest is given. Vzz runs from −0.28 to +0.10 at Cs and from +10.8 to +11.7 at F2. An NQR line leaves out the hyperfine field of that order, which would split it.", "The remaining notes are on the crystal's structure and ground state.", "In its magnetic order, a distortion shifts atoms by up to 0.01 Å, which is averaged out in the structure that is given.", "The electrons with a U may settle in several states, and this is the lowest that a search found in this cell."]}, "run_times": {"this_property": ["r²SCAN+U single point with electric field gradients (36 atoms, 72 k-points, spin-polarised): 2.1 min on 16 vCPUs (Intel Xeon).", "r²SCAN+U single point (36 atoms, 72 k-points, spin-polarised): 1.7 min on 16 vCPUs (Intel Xeon).", "Together these used 60 vCPU-minutes."]}}